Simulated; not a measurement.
{"formula": "La4S7", "space_group": "I-42m", "property": "phonon spectrum", "method": {"name": "harmonic phonons by finite displacements in r²SCAN", "program": "Our DFT code for the forces and phonopy 4.13 for the interpolation, with our own scripts for the force constants and sums", "known_error": "In our tests of r²SCAN, 11 of 136 crystals with a measured structure had an imaginary mode, and in 7 crystals whose lowest mode was at 20i to 73i cm⁻¹, VASP's lay within 9 cm⁻¹ of it."}, "notes": ["The force constants are from frozen waves at 4 distinct wavevectors, on a superlattice that is at least 11 Å across.", "The electrons are smeared by 0.15 eV, which weakens any anomaly that comes from the Fermi surface.", "The zone's boundary is listed only where a wave doubles the cell.", "In a metal an imaginary mode can depend on the functional: in our test on a compound without moments, one of about 70i cm⁻¹ in r²SCAN was a real 75 in PBEsol.", "The k-points can move a metal's low modes far: in our tests a denser mesh raised one by half in one metal, and made a large imaginary one real in another.", "The dispersion's lines are in the reciprocal axes of the conventional cell, and run from Γ up to the wave that doubles the primitive cell. A point with * is interpolated, which is least sure for the lowest branches, and can make a real mode imaginary.", "A negative frequency is an imaginary one.", "Wavevectors q are in the reciprocal axes of the conventional cell."], "caution": "Some of these results are doubtful; see the notes after them.", "structure": {"cell": {"a": 5.756, "c": 16.276}, "sites": [["La", "8i", 0.2451, 0.2451, 0.1362], ["S", "2a", 0, 0, 0], ["S", "4c", 0, 0.5, 0], ["S", "8i", 0.2419, 0.2419, 0.319]], "relaxed_in": "r²SCAN", "starting_structure": "a calculated one from the Alexandria database"}, "values": {"has_imaginary_modes": true, "most_imaginary_frequency_cm-1": -367, "most_imaginary_at": "q = (1/2, 1/2, 0)", "highest_frequency_cm-1": 287, "optical_frequencies_at_gamma_cm-1": [72, 72, 81, 81, 118, 120, 120, 120, 148, 148, 153, 171, 171, 189, 190, 190, 192, 198, 209, 209, 220, 220, 224, 231, 234, 240, 240, 248, 270, 275], "frequencies_at_zone_boundary_cm-1": {"q = (1/2, 1/2, 0)": [-367, -214, -214, -187, 77, 86, 88, 88, 97, 113, 115, 123, 138, 155, 164, 167, 170, 177, 183, 196, 201, 208, 209, 210, 216, 217, 218, 240, 243, 269, 277, 285, 285], "q = (1/2, 0, 1/2)": [-279, -213, 72, 78, 81, 87, 97, 99, 111, 116, 124, 129, 136, 140, 151, 162, 171, 187, 190, 195, 197, 201, 206, 223, 225, 228, 228, 234, 256, 259, 266, 273, 275], "q = (0, 0, 1)": [49, 49, 55, 55, 83, 84, 84, 98, 113, 113, 125, 127, 150, 150, 175, 175, 187, 188, 188, 188, 212, 212, 218, 218, 228, 232, 238, 238, 238, 238, 241, 275, 287]}, "dispersion_cm-1": {"(ζ, 0, 0)": {"ζ = 0": [0, 0, 0, 72, 72, 81, 81, 118, 120, 120, 120, 148, 148, 153, 171, 171, 189, 190, 190, 192, 198, 209, 209, 220, 220, 224, 231, 234, 240, 240, 248, 270, 275], "ζ = 1/2*": [-279, -213, 68, 79, 87, 90, 93, 96, 111, 120, 125, 127, 133, 143, 151, 162, 171, 186, 191, 192, 198, 206, 207, 213, 224, 228, 230, 245, 249, 262, 266, 268, 278], "ζ = 1": [49, 49, 55, 55, 83, 84, 84, 98, 113, 113, 125, 127, 150, 150, 175, 175, 187, 188, 188, 188, 212, 212, 218, 218, 228, 232, 238, 238, 238, 238, 241, 275, 287]}, "(ζ, ζ, 0)": {"ζ = 0": [0, 0, 0, 72, 72, 81, 81, 118, 120, 120, 120, 148, 148, 153, 171, 171, 189, 190, 190, 192, 198, 209, 209, 220, 220, 224, 231, 234, 240, 240, 248, 270, 275], "ζ = 1/4*": [-226, -119, -103, -49, 54, 74, 78, 106, 109, 110, 113, 115, 133, 148, 157, 159, 166, 167, 191, 193, 200, 205, 209, 213, 214, 221, 221, 238, 243, 252, 261, 273, 275], "ζ = 1/2": [-367, -214, -214, -187, 77, 86, 88, 88, 97, 113, 115, 123, 138, 155, 164, 167, 170, 177, 183, 196, 201, 208, 209, 210, 216, 217, 218, 240, 243, 269, 277, 285, 285]}, "(0, 0, ζ)": {"ζ = 0": [0, 0, 0, 72, 72, 81, 81, 118, 120, 120, 120, 148, 148, 153, 171, 171, 189, 190, 190, 192, 198, 209, 209, 220, 220, 224, 231, 234, 240, 240, 248, 270, 275], "ζ = 1/2*": [28, 28, 49, 68, 68, 82, 82, 114, 115, 123, 123, 132, 149, 149, 173, 173, 188, 188, 188, 193, 211, 211, 213, 219, 219, 230, 232, 236, 239, 239, 246, 275, 279], "ζ = 1": [49, 49, 55, 55, 83, 84, 84, 98, 113, 113, 125, 127, 150, 150, 175, 175, 187, 188, 188, 188, 212, 212, 218, 218, 228, 232, 238, 238, 238, 238, 241, 275, 287]}}, "density_of_states": {"bin_width_cm-1": 20, "percent_of_modes": [0, 1, 1, 6, 8, 9, 7, 8, 6, 10, 12, 10, 6, 8, 1], "percent_imaginary": 8.2}, "mean_frequency_cm-1": null, "zero_point_energy_meV_per_atom": null, "vibrational_entropy_J_per_K_mol_atoms": null, "isochoric_heat_capacity_J_per_K_mol_atoms": null}, "ground_state": {"method": "r²SCAN", "program": "our DFT code", "energy_above_hull_meV_per_atom": 75, "magnetic_order": "none"}, "notes_on_the_results": {"notes": ["The imaginary modes weren't calculated again with more k-points, although too few can make one where the bands are steep.", "There are imaginary modes at 2 of the 4 wavevectors that were calculated. The lowest calculated mode is 367i cm⁻¹ at q = (1/2, 1/2, 0). It has 99% of its kinetic energy on S, and moves the atoms mostly perpendicular to c. S moves furthest. So the crystal, as calculated, would distort at 0 K.", "The sums over the modes don't count as values, since they need every mode to be real. With every imaginary mode, which is 8.2% of all, taken as a real one of the same size, the sums over the zone give a mean frequency of 174 cm⁻¹, a zero-point energy of 32.3 meV per atom, and at 298 K an entropy of 32.5 and a heat capacity of 23.4 J/(K·mol of atoms)."]}, "run_times": {"this_property": ["Our DFT code, r²SCAN single point (11 atoms, 256 k-points): 28 s on 4 vCPUs (AMD EPYC).", "Our DFT code, r²SCAN single point, 46 runs: from 12 s (11 atoms, 256 k-points) to 59 s (22 atoms, 128 k-points) on 16 vCPUs, summing to 31 min.", "phonopy, phonon spectrum and thermal properties from given force constants (11 atoms): 2 s on 4 vCPUs (Intel Xeon).", "phonopy, phonon density of states from given force constants (11 atoms): 1 s on 4 vCPUs (Intel Xeon).", "phonopy, phonon dispersion from given force constants (11 atoms): 1 s on 4 vCPUs (Intel Xeon).", "Together these used 8.2 vCPU-hours."]}}